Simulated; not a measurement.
{"formula": "SrCa4O5", "space_group": "C2/m", "property": "lattice thermal conductivity", "of": {"temperature_K": 600}, "method": {"name": "the phonons' Boltzmann equation with three-phonon, four-phonon and isotope scattering, and wave-like tunnelling between branches, on forces from r²SCAN", "program": "The DFT code, phono3py 4.13 and FourPhonon 1.3, with our own scripts for the force constants", "known_error": "In our test of r²SCAN near 300 K on 7 crystals with such strongly damped phonons, it was typically a factor of 1.4 from the measured value, and mostly too low."}, "notes": ["Sr and Ca are ordered here on sites with like surroundings, over which a real sample may mix them at random. The conductivity is the ordered model's. Scattering by disorder is left out, so the disordered alloy's may be several times lower, above all where it mixes unlike masses.", "The conductivity is a mean over directions, for the perfect lattice as it is at 0 K, whether or not that survives to this temperature.", "The force constants were fitted to the forces in 142 randomly displaced supercells, with Born charges found by perturbation theory with r²SCAN.", "The strongest bonds set the cubic forces' share, which says little of a loosely held atom.", "The carriers' medians are weighted by the heat that each mode carries, and that of the free path needn't be the product of the other two. These medians follow whichever modes still carry the heat, so more scattering can raise them.", "Branches are counted from the lowest at each wavevector.", "The phonons' mesh has 1,050 wavevectors, and a listed mode's share of the heat is that of all its equivalent wavevectors together. The modes nearest Γ also stand for the longer waves that the mesh misses, so their shares, and those of the lowest frequencies, depend on the mesh.", "Tunnelling between branches is in the conductivity, and is left out of the shares of the heat and of the medians.", "The grains' walls are taken to scatter every phonon. The values by axis within one grain have the bulk crystal's tunnelling.", "An element's sites are numbered in the order in which the structure lists them.", "Wavevectors q are in the reciprocal axes of the conventional cell.", "The remaining notes are on the crystal's structure and ground state.", "The gap in r²SCAN is typically 20 to 30% too narrow, by our tests."], "caution": "Some of these results are doubtful; see the notes after them.", "structure": {"cell": {"a": 11.429, "b": 3.44, "c": 8.452, "beta": 119.49}, "sites": [["Sr", "2a", 0, 0, 0], ["Ca", "4i", 0.1979, 0, 0.7962], ["Ca", "4i", 0.399, 0, 0.5952], ["O", "2c", 0, 0, 0.5], ["O", "4i", 0.2039, 0, 0.3082], ["O", "4i", 0.3951, 0, 0.1074]], "relaxed_in": "r²SCAN", "starting_structure": "a calculated one from the Alexandria database"}, "values": {"conductivity_W_per_m_K": 3.8, "conductivity_by_axis_W_per_m_K": {"a": 3.8, "b": 4.6, "c": 3.4}, "principal_conductivities_W_per_m_K": [2.9, 3.9, 4.6], "isotopically_pure_conductivity_W_per_m_K": 3.8, "conductivity_in_100_nm_grains_W_per_m_K": 3.0, "conductivity_by_axis_within_one_100_nm_grain_W_per_m_K": {"a": 2.9, "b": 3.7, "c": 2.6}, "frequency_below_which_heat_is_carried_in_100_nm_grains_cm-1": {"50%": 105, "90%": 299}, "percent_of_heat_by_the_lowest_three_branches_in_100_nm_grains": 62, "lattice_thermal_diffusivity_mm2_per_s": 1.4, "isochoric_heat_capacity_MJ_per_m3_K": 2.75, "heat_carriers": {"median_free_path_nm": 14, "median_speed_km_per_s": 3.9, "median_lifetime_ps": 3.3, "percent_of_heat_capacity_that_carries_half_the_heat": 0.81}, "frequency_below_which_heat_is_carried_cm-1": {"50%": 87, "90%": 247}, "percent_of_heat_by_frequency_cm-1": {"0 to 50": 28, "50 to 100": 29, "100 to 150": 16, "150 to 200": 9, "200 to 250": 8, "250 to 300": 2, "300 to 350": 2, "350 to 400": 2, "over 400": 3}, "percent_of_heat_by_branch": {"1": 31, "2": 21, "3": 19, "4": 3, "5": 3, "6": 2, "7 to 30": 22}, "modes_that_carry_the_most_heat": [{"branch": 1, "at": "q = (1/5, 1/15, −1/7)", "equivalent_wavevectors": 4, "frequency_cm-1": 40, "speed_km_per_s": 4.2, "lifetime_ps": 43, "percent_of_heat": 4.0}, {"branch": 1, "at": "q = (1/5, 0, −1/7)", "equivalent_wavevectors": 2, "frequency_cm-1": 29, "speed_km_per_s": 4.3, "lifetime_ps": 68, "percent_of_heat": 3.9}, {"branch": 2, "at": "q = (1/5, 1/15, −1/7)", "equivalent_wavevectors": 4, "frequency_cm-1": 41, "speed_km_per_s": 4.2, "lifetime_ps": 40, "percent_of_heat": 3.7}, {"branch": 3, "at": "q = (0, 1/15, 0)", "equivalent_wavevectors": 2, "frequency_cm-1": 48, "speed_km_per_s": 7.3, "lifetime_ps": 12, "percent_of_heat": 2.0}, {"branch": 1, "at": "q = (0, 1/15, 0)", "equivalent_wavevectors": 2, "frequency_cm-1": 29, "speed_km_per_s": 4.4, "lifetime_ps": 31, "percent_of_heat": 2.0}, {"branch": 3, "at": "q = (1/5, 0, −1/7)", "equivalent_wavevectors": 2, "frequency_cm-1": 49, "speed_km_per_s": 7.3, "lifetime_ps": 12, "percent_of_heat": 1.8}, {"branch": 3, "at": "q = (0, 1/15, 1/7)", "equivalent_wavevectors": 4, "frequency_cm-1": 67, "speed_km_per_s": 7.1, "lifetime_ps": 6.0, "percent_of_heat": 1.6}, {"branch": 1, "at": "q = (1/5, 1/15, 0)", "equivalent_wavevectors": 4, "frequency_cm-1": 41, "speed_km_per_s": 4.3, "lifetime_ps": 15, "percent_of_heat": 1.5}], "heat_capacity_weighted_anharmonic_linewidth_percent_of_frequency": 5.0, "cubic_forces_at_classical_thermal_displacements_percent_of_harmonic": 20, "four_phonon_percent_of_heat_carrying_phonons_scattering": 12, "tunnelling_percent_of_conductivity": 15}, "ground_state": {"method": "r²SCAN", "program": "dft", "energy_above_hull_meV_per_atom": 20, "magnetic_order": "none"}, "notes_on_the_results": {"notes": ["The direction of the lowest principal value lies 17° from the normal to a and b.", "The conductivity would be 16% higher without four-phonon scattering, and unchanged in the relaxation-time approximation.", "Our own correction for the longest sound waves, which phono3py's mesh samples poorly, gives 11% of the conductivity.", "Tunnelling isn't calculated again for the mean values without four-phonon scattering, with one isotope of each element and in grains, but is held at 0.56 W/(m K).", "By the fitted force constants, the lowest optical mode at Γ is 132 cm⁻¹, moving the atoms mostly along b, with 66% of its kinetic energy on Sr and 25% on Ca (22% on Ca2); and the lowest mode of the waves that double the cell, at q = (0, 0, 1/2), is 84 cm⁻¹, moving the atoms mostly along b, with 66% of its kinetic energy on Sr, 21% on Ca (19% on Ca1) and 12% on O (10% on O3).", "At 600 K its phonons are strongly damped. Heat then also shifts their frequencies, which is left out, and can change the value by a third or more.", "A separate calculation of its harmonic spectrum, by frozen waves, found no imaginary mode at its own wavevectors."]}, "run_times": {"this_property": ["Drawing of randomly displaced supercells: 2 s on 4 vCPUs (AMD EPYC).", "r²SCAN single point, 58 runs (50 atoms): from 9 s to 24 s (both of those: 2×2×2 k-mesh) on 16 vCPUs, summing to 11 min.", "r²SCAN single point, 88 runs: from 9 s (30 atoms, 2×2×2 k-mesh) to 31 s (40 atoms, 2×2×2 k-mesh) on 4 vCPUs (AMD EPYC), summing to 23 min.", "r²SCAN DFPT permittivity and Born charges with their ground state (10 atoms, 81 k-points, further k-points of its own for the field's response): 9 s on 16 vCPUs (AMD EPYC).", "phono3py and FourPhonon, phonon Boltzmann transport with three-phonon scattering and randomly sampled four-phonon processes, after a fit of force constants to given forces (10 atoms, 1,050 three-phonon q-points): 7.4 min on 16 vCPUs (AMD EPYC).", "Together these used 6.4 vCPU-hours."]}}